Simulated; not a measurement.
{"formula": "CdSc2S4", "space_group": "Fd-3m", "property": "relaxed structure and ground state", "method": {"name": "r²SCAN+D3", "program": "dft", "in_general": "The crystal is relaxed with density functional theory in a plane-wave PAW code, using r²SCAN+D3, with spin. That is r²SCAN, a meta-GGA functional, with the D3(BJ) correction for dispersion forces. DFT starts from a learned potential's guess (PET-MAD or PET-OMat) where that lies near the starting structure, and from the starting structure too where the guess goes far. A few collinear magnetic orders are tried wherever a moment survives, and the relaxation keeps the starting symmetry unless such an order lowers it. All this is at 0 K, for perfectly ordered crystals, without zero-point energy, spin–orbit coupling or a Hubbard U. D3 adds an attraction between pairs of atoms, whose strength goes by their elements and their numbers of neighbours. It is used with Becke–Johnson damping and without its three-body term. D4 has one, but its pair terms differ too, since they depend on charges and have other fitted numbers. In the binding between layers, chains or molecules, that difference outweighed the triples in about half of 38 crystals that we compared. For some elements the pairs' strength can change abruptly with the number of neighbours, which put steps of up to 75 meV per atom in the energies of their measured crystals as we scaled the cells. Such steps turned up with Cr, Mn, Fe, Co, Ni, Ge, Mo, Tc, Ru, Pd, In, Sn, W, Re, Tl and Pb, though seldom with some of them."}, "structure": {"origin_choice": 2, "cell": {"a": 10.721}, "sites": [["Cd", "8a", 0.125, 0.125, 0.125], ["Sc", "16d", 0.5, 0.5, 0.5], ["S", "32e", 0.2601, 0.2601, 0.2601]], "relaxed_in": "r²SCAN+D3", "starting_structure": "a calculated one from the Materials Project", "before_relaxation": {"space_group": "Fd-3m", "origin_choice": 2, "cell": {"a": 10.79}, "sites": [["Cd", "8a", 0.125, 0.125, 0.125], ["Sc", "16d", 0.5, 0.5, 0.5], ["S", "32e", 0.2603, 0.2603, 0.2603]]}}, "values": {"volume_Å3_per_atom": 22.0, "density_g_per_cm3": 3.56, "formation_energy_eV_per_atom": -1.838, "band_gap_eV": 1.34, "least_direct_gap_eV": 1.34, "magnetic_order": "none"}, "notes_on_the_results": {"notes": ["Relaxed CdSc₂S₄: space group Fd-3m, 14 atoms in the primitive cell, 22.00 Å³ per atom, 3.56 g/cm³", "Neighbours: Cd has 4 S at 2.51 Å [CdS₄ tetrahedron]. Sc has 6 S at 2.58 Å [ScS₆ octahedron, angles 85 to 95°]. S has 1 Cd at 2.51 Å and 3 Sc at 2.58 Å. The shortest Sc–Sc distance is 3.79 Å.", "Formation energy: −1.838 eV per atom, from hcp Cd (space group P6_3/mmc), hcp Sc (space group P6_3/mmc, ferromagnetic in r²SCAN+D3, unlike the real metal; the moments lower it by about 40 meV per atom) and orthorhombic S₈ (space group Fddd).", "Magnetism: no moments survive from a start with parallel spins.", "Band gap (r²SCAN+D3): 1.34 eV, direct, at Γ."]}, "run_times": {"this_calculation": ["r²SCAN+D3 single point, 2 runs (14 atoms): 8 s (5×5×5 k-mesh) and 9 s (3×3×3 k-mesh, spin-polarised) on 4 vCPUs (AMD EPYC).", "r²SCAN+D3 relaxation (14 atoms, 3×3×3 k-mesh, 5 steps): 14 s on 4 vCPUs (AMD EPYC).", "r²SCAN+D3 single point with band energies, 2 runs (14 atoms, 3×3×3 k-mesh): 9 s (bands at 20 k-points) and 9 s (bands at 2 k-points) on 4 vCPUs (AMD EPYC).", "s-dftd3, D3 dispersion energies at several volumes (14 atoms): 1 s on 4 vCPUs (AMD EPYC).", "Together these used 3.3 vCPU-minutes."]}}